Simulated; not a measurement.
{"formula": "SrRu2Zn2C", "space_group": "P4/mmm", "property": "relaxed structure and formation energy", "method": {"name": "r²SCAN", "program": "dft", "known_error": "On alloys and other crystals with few anions or none in our tests, it missed measured formation enthalpies by 0.05 eV per atom and volumes by 1.5% on average. Its competing phases and elements may have used any of our builds. Put on one zero, their energies agreed within 0.13 meV per atom in nine of ten, but about one magnetic run in fifty ended in another state."}, "notes": ["A learned potential took the relaxation's first steps, and DFT finished it. No distortion of lower symmetry was looked for, except any that an order of spins or orbitals brings, so the crystal may be unstable against one.", "The hull is built from a list of measured and predicted phases of these elements, in the same method. Most of those were relaxed by a learned potential and then loosely by DFT, which in a few left the potential's cell as it was.", "In our tests the cohesive energies of 22 transition metals missed by 0.4 eV per atom on average, and a compound carries its elements' errors in proportion.", "The states at the Fermi level are averaged over about 0.1 eV.", "Our list of phases has no other structure of this formula, so none was compared."], "structure": {"cell": {"a": 4.095, "c": 5.719}, "sites": [["Sr", "1a", 0, 0, 0], ["Ru", "2e", 0, 0.5, 0.5], ["Zn", "2h", 0.5, 0.5, 0.2269], ["C", "1b", 0, 0, 0.5]], "relaxed_in": "r²SCAN", "before_relaxation": {"source": "a calculated one from the Alexandria database", "space_group": "P4/mmm", "cell": {"a": 4.121, "c": 5.806}, "sites": [["Sr", "1a", 0, 0, 0], ["Ru", "2e", 0, 0.5, 0.5], ["Zn", "2h", 0.5, 0.5, 0.2243], ["C", "1b", 0, 0, 0.5]]}}, "values": {"formation_energy_eV_per_atom": -0.174, "energy_above_hull_meV_per_atom": 0, "cohesive_energy_eV_per_atom": 4.33, "band_gap_eV": 0.0, "states_at_fermi_level_per_eV_per_atom": 0.4, "unenhanced_sommerfeld_coefficient_mJ_per_K2_per_mol_of_atoms": 0.95, "density_g_per_cm3": 7.49, "volume_Å3_per_atom": 15.99, "magnetic_order": "none", "dimensions_of_bonding": 3, "is_polar": false, "nearest_neighbours_Å": {"Ru–C": 2.05, "Ru–Zn": 2.58, "Sr–C": 2.86}, "neighbours": {"Sr": "2 C at 2.86 Å (180° apart), 8 Zn at 3.17 Å and 8 Ru at 3.52 Å", "Ru": "2 C at 2.05 Å (180° apart), 4 Zn at 2.58 Å, 4 Ru at 2.90 Å and 4 Sr at 3.52 Å", "Zn": "4 Ru at 2.58 Å, 1 Zn at 2.60 Å and 4 Sr at 3.17 Å [1 more Zn at 3.12 Å]", "C": "4 Ru at 2.05 Å and 2 Sr at 2.86 Å [CRu₄Sr₂ octahedron]"}, "lowest_mixture_of_other_formulas": [{"formula": "SrZn5", "space_group": "Pnma", "share_of_atoms": 0.364, "formation_energy_eV_per_atom": -0.26, "structure_is_from": "the Materials Project"}, {"formula": "Sr7Ru2C11", "space_group": "Cmcm", "share_of_atoms": 0.303, "formation_energy_eV_per_atom": -0.15, "structure_is_by_analogy": true}, {"formula": "Ru", "share_of_atoms": 0.293}, {"formula": "RuZn3", "space_group": "I4/mmm", "share_of_atoms": 0.04, "formation_energy_eV_per_atom": -0.175, "structure_is_from": "the Materials Project"}], "energy_above_that_mixture_meV_per_atom": -27}, "notes_on_the_results": {"notes": ["The formation energy is relative to fcc Sr (ferromagnetic in r²SCAN, unlike the real metal; the moments lower that metal by about 8 meV per Sr atom), hcp Ru, hcp Zn and graphite.", "No lower state came from starting with parallel or opposed spins. The first, coarse run had moments, which died in the relaxation."]}, "run_times": {"relaxation_and_ground_state": ["The learned potential PET-MAD, first guess at the structure, which DFT may not use (6 atoms): 14 s on 4 vCPUs (AMD EPYC).", "r²SCAN single point, 13 runs: from 6 s (6 atoms, 360 k-points, light settings) to 19 s (12 atoms, 180 k-points, spin-polarised, light settings) on 4 vCPUs (AMD EPYC), summing to 2.4 min.", "r²SCAN relaxation, 2 runs (6 atoms, 392 k-points, spin-polarised, 5 steps): 9 to 10 s each on 16 vCPUs (AMD EPYC).", "r²SCAN single point with band energies (6 atoms, 490 k-points, bands at 205 k-points): 10 s on 4 vCPUs (AMD EPYC).", "Together these used 16 vCPU-minutes."]}}